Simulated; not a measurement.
{"formula": "NiO", "space_group": "Fm-3m", "property": "the electronic and static permittivities, Born charges and optical vibrations at Γ", "method": {"name": "the dielectric response, starting from the crystal as relaxed in r²SCAN", "program": "our DFT code", "run_in": "PBEsol+U", "as_run": ["Perturbation theory here doesn't take r²SCAN with spin, so the crystal was relaxed again in PBEsol+U, with a U of 6.2 eV on Ni. Its cell is then 1.3% larger, and its gap on the k-mesh is 3.10 eV."], "in_general": "Perturbation theory gives the electronic permittivity and Born charges, without dispersion corrections. Where it can't take the ground state's functional, the crystal is relaxed in another. Harmonic vibrations give the ions' part. Against measurements, r²SCAN's electronic permittivity was typically 5% off (HSE06's 2%), at worst 31% high or 66% low, and the top frequency 3%. Across 120 crystals, r²SCAN's static permittivity was typically 4% off below 20, and 21% above. Our DFT code gives the electrons' response and force constants. A repeat uses VASP. Our own scripts take slopes where VASP gives only forces or Berry phases, impose symmetry and sum rules, find the modes, and apply Gonze and Lee's formulas.", "caveats": ["In our tests on other crystals, without a U, PBEsol's electronic permittivity was typically 10% above measurement, and more at narrow gaps."]}, "notes": ["Our DFT code calculated the response to a field and the vibrations at Γ by perturbation theory in PBEsol+U, for the relaxed crystal, in its magnetic order and averaged over that order's domains."], "structure": {"cell": {"a": 4.163}, "sites": [["Ni", "4a", 0, 0, 0], ["O", "4b", 0.5, 0.5, 0.5]], "relaxed_in": "r²SCAN", "starting_structure": "a measured one from the Crystallography Open Database"}, "values": {"electronic_permittivity": 5.8, "static_permittivity": 12.7, "refractive_index": 2.407, "birefringence": 0, "lowest_optical_vibration_at_Γ_in_cm⁻¹": 384, "highest_vibration_at_Γ_without_the_longitudinal_shift_in_cm⁻¹": 384, "highest_vibration_at_Γ_with_the_longitudinal_shift_in_cm⁻¹": 569}, "notes_on_the_results": {"notes": ["Perturbation theory here doesn't take r²SCAN with spin, so the crystal was relaxed again in PBEsol+U, with a U of 6.2 eV on Ni. Its cell is then 1.3% larger, and its gap on the k-mesh is 3.10 eV. In our tests on other crystals, without a U, PBEsol's electronic permittivity was typically 10% above measurement, and more at narrow gaps.", "Electronic permittivity ε∞, with the ions held: 5.80. Well below the gap and above the vibrations, the mean gives a refractive index of 2.407.", "Born charges in e, as means over directions: Ni +2.19, O −2.19.", "Static permittivity, with the ions free and the cell held: 12.7. The ions' part comes from the vibration at 384 cm⁻¹, whose kinetic energy is 79% O and 21% Ni.", "Optical vibrations at Γ, without the longitudinal shift, in cm⁻¹: 384* (×3). Those marked * are infrared-active. With the field that a long polar wave brings, the highest frequency in any direction is 569 cm⁻¹."]}, "run_times": {"this_calculation": ["Our DFT code, PBEsol+U single point, 2 runs (4 atoms, spin-polarised): 4 s (256 k-points) and 6 s (1,323 k-points) on 4 vCPUs (Intel Xeon).", "Our DFT code, PBEsol+U relaxation (4 atoms, 256 k-points, spin-polarised, 5 steps): 10 s on 4 vCPUs (Intel Xeon).", "Our DFT code, PBEsol+U single point with band energies, 2 runs (4 atoms, 1,323 k-points, spin-polarised): 6 s (bands at 24 k-points) and 7 s (bands at 155 k-points) on 4 vCPUs (Intel Xeon).", "Our DFT code, PBEsol+U DFPT Γ-point phonons, permittivity and Born charges with their ground state (4 atoms, 256 k-points, 256-point k-mesh for the field's response in a reduced basis, spin-polarised): 1.8 min on 4 vCPUs (Intel Xeon).", "Together these used 9.5 vCPU-minutes."]}}